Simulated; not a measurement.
{"material": "amorphous Si₅₄P₂₉Ba₁₇ oxide", "nominal_atomic_percent": {"Ba": 5.71, "O": 66.39, "P": 9.75, "Si": 18.15}, "how_its_cells_were_made": "The learned potential PET-MAD-S 1.6 cooled 6 melts of about 102 atoms (starting temperature 3800 to 4400 K) at 83 to 96 K/ps, with its pressure corrected to DFT's, to 45% of their starting temperature, and then to 300 K in a few ps. VASP, in r²SCAN+rVV10 without spin, then relaxed each glass's atoms and volume at 0 K. Springs kept the hot anions from pairing. So fast a quench leaves more disorder than a real glass has, and the composition may really crystallise or unmix.", "cell": "Number 3 of 6. One cell's values scatter about the glass's.", "atoms_in_the_cell": {"Ba": 5, "O": 66, "P": 10, "Si": 18}, "structure": {"method": "A learned potential's quench, last relaxed in r²SCAN+rVV10 by our DFT code.", "cubic_cell_side_angstrom": 11.47, "positions_angstrom": {"Ba": [[3.41, 8.17, 6.26], [5.87, 5.91, 3.64], [3.17, 10.87, 9.83], [4.89, 1.98, 3.71], [10.34, 5.24, 2.96]], "O": [[1.42, 1.3, 9.93], [7.08, 2.02, 6.3], [10.93, 7.65, 7.56], [8.54, 10.03, 2.29], [5.4, 4.04, 5.47], [0.72, 9.58, 5.02], [3.99, 8.13, 8.76], [8.36, 2.42, 8.54], [10.63, 10.37, 6.78], [0.87, 7.39, 3.67], [4.24, 4.22, 2.55], [5.22, 7.52, 1.3], [6.15, 3.89, 7.87], [9.44, 6.83, 9.55], [1.11, 10.29, 0.04], [1.72, 5.17, 2.83], [8.43, 7.46, 2.08], [1.0, 0.46, 1.99], [8.48, 4.27, 6.71], [9.38, 1.45, 5.35], [4.87, 5.94, 7.06], [2.69, 7.23, 1.71], [8.43, 5.86, 4.58], [7.35, 7.44, 11.33], [10.05, 4.23, 10.55], [10.01, 8.51, 3.92], [8.18, 11.17, 6.97], [9.79, 0.21, 8.96], [0.4, 0.53, 5.41], [10.59, 5.66, 6.1], [11.27, 2.25, 3.51], [3.28, 1.81, 5.75], [9.72, 6.32, 0.38], [4.56, 9.81, 0.46], [10.19, 11.32, 3.51], [11.01, 2.48, 8.73], [2.59, 4.53, 0.41], [8.98, 9.18, 8.43], [10.37, 11.14, 1.04], [8.48, 1.09, 2.03], [9.41, 1.88, 10.9], [3.73, 3.72, 7.37], [5.77, 10.49, 2.82], [0.55, 5.96, 10.83], [5.17, 9.79, 5.39], [7.31, 8.78, 4.16], [9.05, 3.76, 1.55], [1.45, 6.26, 6.88], [2.13, 2.72, 2.31], [1.68, 10.54, 7.11], [1.52, 3.79, 9.62], [3.91, 1.32, 8.21], [8.47, 6.91, 7.08], [3.18, 8.03, 11.05], [3.47, 6.76, 4.2], [1.69, 2.39, 7.6], [9.42, 8.84, 0.11], [5.22, 6.65, 10.42], [3.41, 9.44, 2.45], [6.38, 5.35, 0.89], [11.37, 2.76, 0.9], [11.13, 5.38, 8.54], [0.38, 9.56, 2.33], [2.96, 5.96, 9.68], [3.98, 0.66, 1.77], [7.21, 11.45, 4.61]], "P": [[6.05, 6.65, 0.31], [0.41, 10.69, 1.26], [1.06, 2.43, 9.05], [0.05, 6.19, 7.29], [3.26, 2.19, 7.19], [9.28, 11.36, 2.19], [5.04, 4.48, 6.86], [3.82, 7.23, 9.92], [0.55, 10.64, 6.18], [8.83, 7.57, 0.5]], "Si": [[3.73, 8.41, 1.16], [0.7, 2.08, 2.11], [0.12, 8.79, 3.73], [9.62, 1.78, 9.32], [9.83, 3.18, 0.34], [8.57, 8.67, 3.19], [9.39, 10.61, 7.85], [10.66, 1.1, 4.46], [2.78, 4.19, 2.01], [6.26, 10.1, 4.32], [4.43, 10.64, 1.89], [7.95, 0.76, 5.79], [8.9, 5.69, 6.08], [10.49, 5.75, 10.24], [2.3, 6.68, 3.17], [9.39, 7.65, 8.18], [1.87, 5.07, 10.57], [7.53, 3.17, 7.37]]}}, "density": {"method": "The volume that VASP's r²SCAN+rVV10 gave after the learned potential's quench.", "known_error": "It was 4% from the measured density (root mean square) in 45 oxide glasses and dense films.", "g_per_cm3": 2.81}, "thermal_conductivity": {"method": "Calculated by the harmonic theory of Allen and Feldman, in r²SCAN+rVV10 without spin, by our plane-wave PAW DFT code. That relaxed the cell's atoms again at its volume, to 0.003 eV/Å, and found its force constants by perturbation theory, at 500 eV and Γ. They were interpolated to 4×4×4 wavevectors, with the long-ranged forces of the Born charges. A mode's diffusivity sums its couplings to the others by the heat flux, and we gave that sum's delta function a Gaussian's standard deviation of 1.5 meV, which is four spacings of the lower half of the modes. The modes have Bose–Einstein statistics, and the structure is frozen at every temperature. Anharmonicity, the long free paths of sound waves, any electrons' heat and a film's interfaces are left out.", "known_error": "It usually reads low, and it failed its check on films. For about 55 bulk oxide glasses at room temperature, it gave a median 0.8 of the measured value, and 0.65 to 1.1 for eight in ten. About a quarter of those were measured as diffusivities, which we multiplied by our own heat capacities. For 19 oxide and nitride films the median was 0.8 too, but that range was 0.5 to 1.6, and it predicted the changes between one laboratory's films no better than assuming none. In–Zn and In–Ga–Zn oxides read 0.45 to 0.75, and no oxide of Hf or Zr could be checked. Other temperatures are nearly unchecked, and the cold values can be much lower still, as Si₃N₄'s was at 100 K.", "at_300_k_w_per_m_k": 0.555, "along_x_y_and_z_at_300_k_w_per_m_k": [0.547, 0.606, 0.511], "by_temperature_w_per_m_k": {"100 K": 0.306, "150 K": 0.401, "200 K": 0.468, "250 K": 0.517, "300 K": 0.555, "400 K": 0.609, "500 K": 0.644, "600 K": 0.668}}, "dielectric_response": {"method": "Perturbation theory in r²SCAN+rVV10 by our DFT code, on a shifted 2×2×2 mesh, with the ions' part from the harmonic modes at Γ. One soft mode can dominate that part in a cell.", "known_error": "These weren't themselves checked against measurements. In 356 oxide cells both constants were a median 2% above those of a method in VASP, whose static constant erred by about 25% against measured oxides. That one was 1.6 to 1.8 times too high for five of nine films with much La or Zr, and only 0.4 to 0.6 of the four highest measured constants, those of Nb₂O₅, SrTa₂O₆, LaLuO₃ and a bismuth borate.", "electronic_dielectric_constant": 2.32, "static_dielectric_constant": 6.32, "mean_born_charges_e": {"Ba": 2.63, "O": -1.6, "P": 3.43, "Si": 3.22}}, "run_times": ["r²SCAN+rVV10 relaxation, perturbation theory with a field and Allen–Feldman sums in our DFT code (99 atoms): 480 s on 16 vCPUs (AMD EPYC)."]}